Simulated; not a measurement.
{"formula": "ZnAlAsS", "space_group": "R3m", "property": "shifts of the vibrations at Γ with pressure", "method": {"name": "harmonic modes at Γ, from force constants by perturbation theory in r²SCAN, in cells with 2% less and more volume, with the shape and atoms relaxed", "program": "The DFT code, with our own scripts for the modes and their slopes", "known_error": "In our tests on 14 insulators without moments, half of 62 measured slopes, all under 10 cm⁻¹ per GPa, were met within 0.4, and nine in ten within 1.1."}, "notes": ["A Grüneisen parameter is −d ln ν/d ln V, and a slope is that times the frequency over the bulk modulus, both at zero pressure and 0 K.", "In our tests, two codes' Grüneisen parameters differed by up to 0.15 for lines above 170 cm⁻¹, and mostly by up to 0.4 for those from 90 to 150, and none under 90 was compared. For a line near 90 cm⁻¹ that pressure softens fast, they were −5.9 and −4.4.", "Polar modes are taken at their transverse frequencies.", "The remaining notes are on the crystal's structure and ground state.", "The gap in r²SCAN is typically 20 to 30% too narrow, by our tests."], "structure": {"cell": {"a": 3.932, "c": 19.068}, "sites": [["Zn", "3a", 0, 0, 0], ["Al", "3a", 0, 0, 0.4972], ["As", "3a", 0, 0, 0.8733], ["S", "3a", 0, 0, 0.3762]], "relaxed_in": "r²SCAN", "starting_structure": "a calculated one from the Alexandria database"}, "values": {"highest_mode_slope_cm-1_per_GPa": 6.8, "highest_mode_gruneisen_parameter": 1.24, "least_gruneisen_parameter_of_modes_from_50_cm-1": -0.8, "modes": [{"frequency_cm-1": 74, "symmetry": "E", "allowed_in": "Raman and infrared", "gruneisen_parameter": -0.8, "slope_cm-1_per_GPa": -0.8, "kinetic_energy_and_motion": "Zn 43%, As 36%"}, {"frequency_cm-1": 226, "symmetry": "A1", "allowed_in": "Raman and infrared", "gruneisen_parameter": 1.16, "slope_cm-1_per_GPa": 3.5, "kinetic_energy_and_motion": "Zn 67%"}, {"frequency_cm-1": 233, "symmetry": "E", "allowed_in": "Raman and infrared", "gruneisen_parameter": 2.26, "slope_cm-1_per_GPa": 7.1, "kinetic_energy_and_motion": "S 75%, Zn 24%"}, {"frequency_cm-1": 265, "symmetry": "A1", "allowed_in": "Raman and infrared", "gruneisen_parameter": 0.81, "slope_cm-1_per_GPa": 2.9, "kinetic_energy_and_motion": "As 48%, S 38%"}, {"frequency_cm-1": 381, "symmetry": "E", "allowed_in": "Raman and infrared", "gruneisen_parameter": 1.15, "slope_cm-1_per_GPa": 5.9, "kinetic_energy_and_motion": "Al 75%, As 25%; stretches Al–As"}, {"frequency_cm-1": 409, "symmetry": "A1", "allowed_in": "Raman and infrared", "gruneisen_parameter": 1.24, "slope_cm-1_per_GPa": 6.8, "kinetic_energy_and_motion": "Al 66%, S 33%; stretches Al–S"}], "bulk_modulus_GPa": 74, "percent_change_of_axes_for_1_percent_of_volume": {"a": 0.34, "c": 0.32}}, "ground_state": {"method": "r²SCAN", "program": "dft", "energy_above_hull_meV_per_atom": 3, "magnetic_order": "none"}, "notes_on_the_results": {"notes": ["A separate calculation of its harmonic spectrum, by frozen waves, found no imaginary mode at its own wavevectors."]}, "run_times": {"this_property": ["r²SCAN relaxation in a fixed cell, 5 runs (4 atoms, 500 k-points): from 10 s (1 step) to 20 s (4 steps) on 4 vCPUs (AMD EPYC), summing to 69 s.", "r²SCAN DFPT Γ-point phonons with their ground state, 3 runs (4 atoms, 196 k-points): 20 to 21 s each on 4 vCPUs (AMD EPYC), summing to 61 s.", "Together these used 8.7 vCPU-minutes."]}}